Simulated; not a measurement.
{"formula": "SrCO3", "space_group": "Pnma", "property": "a first look at the mean thermal expansion and, from orthorhombic up, each axis's", "method": {"name": "quasi-harmonic phonons in a learned potential, starting from the crystal as relaxed in r²SCAN", "program": "the learned potential PET-MAD", "settings": {"potential": "PET-MAD"}, "run_in": "PET-MAD", "by_quantity": ["bulk modulus: PET-MAD, Reuss's bound at 300 K, on a structure that the potential relaxed and DFT didn't", "Grüneisen parameter: PET-MAD, quasi-harmonic to first order, on a structure that the potential relaxed and DFT didn't, at 300 K", "heat capacity: PET-MAD, quasi-harmonic to first order, at constant pressure, on a structure that the potential relaxed and DFT didn't, at 300 K", "linear thermal expansion: PET-MAD, quasi-harmonic to first order, on a structure that the potential relaxed and DFT didn't, at 300 K; a mean over directions"], "in_general": "The potential, not DFT, relaxes the crystal, whose phonons are calculated with it pulled and pushed. Grüneisen's relation gives the expansion, at the volume of 0 K. A potential's phonons can change erratically with strain. Which axis expands most is often wrong. The potential gives the forces and stresses. Our own scripts relax the crystal and take its compliance and force constants by finite differences, phonopy interpolates those, and the scripts sum over the modes.", "caveats": ["The phonons are on a dense mesh, with the crystal pulled and pushed a little. The axes are those of its cell in Pnma, with a = 5.98, b = 5.12 and c = 8.41 Å. The values along them are very unsure: the length of our pulls alone can part two equivalent directions by 10 × 10⁻⁶/K, as it did when hcp Zr was treated as orthorhombic. It leaves out electrons, spins, defects, melting and other changes of phase, and any anharmonicity beyond the modes' shift with strain.", "This first-order formula was chosen here over the full quasi-harmonic one because it matched measured expansions better, and this crystal may have been among those compared."]}, "values": {"mean_linear_thermal_expansion_at_300_K_by_a_learned_potential_in_10⁻⁶/K": 19.3, "mean_linear_thermal_expansion_from_300_to_1000_K_by_a_learned_potential_in_10⁻⁶/K": null, "mean_Grüneisen_parameter_at_300_K_by_a_learned_potential": 1.7, "thermal_pressure_coefficient_at_300_K_by_a_learned_potential_in_MPa/K": 3.57, "Reuss_bulk_modulus_at_300_K_by_a_learned_potential_in_GPa": "59.3 (and 63.9 at 0 K without vibrations)", "heat_capacity_at_constant_pressure_at_300_K_by_a_learned_potential_in_J/(K·mol_of_atoms)": 17.0, "thermal_expansion_along_a_at_300_K_by_a_learned_potential_in_10⁻⁶/K": 37.3, "thermal_expansion_along_b_at_300_K_by_a_learned_potential_in_10⁻⁶/K": 9.6, "thermal_expansion_along_c_at_300_K_by_a_learned_potential_in_10⁻⁶/K": 11.1}, "structure": {"cell": {"a": 5.992, "b": 5.115, "c": 8.43}, "sites": [["Sr", "4c", 0.2434, 0.25, 0.0837], ["C", "4c", 0.0868, 0.25, 0.7415], ["O", "4c", 0.0962, 0.25, 0.5892], ["O", "8d", 0.0874, 0.0321, 0.8183]], "relaxed_in": "r²SCAN", "starting_structure": "a measured one from the Crystallography Open Database"}, "notes_on_the_results": {"notes": ["Thermal expansion, quasi-harmonic to first order, in the learned potential PET-MAD, which learned r²SCAN. The potential itself relaxed the crystal, to 12.87 Å³ per atom, and every value here is for that structure, which DFT didn't relax. The phonons are on a dense mesh, with the crystal pulled and pushed a little. The axes are those of its cell in Pnma, with a = 5.98, b = 5.12 and c = 8.41 Å. The values along them are very unsure: the length of our pulls alone can part two equivalent directions by 10 × 10⁻⁶/K, as it did when hcp Zr was treated as orthorhombic. It leaves out electrons, spins, defects, melting and other changes of phase, and any anharmonicity beyond the modes' shift with strain.", "At 300 K the mean linear coefficient is 19.3 × 10⁻⁶/K: 37.3 along a, 9.6 along b and 11.1 along c. The mean coefficient is 12.1 at 100 K, 17.7 at 200 K, 20.0 at 400 K and 20.5 at 500 K. By 700 K its length along an axis has changed by over 1.7%, beyond which this first-order theory isn't trusted. At face value, and if the crystal stays solid, it gives an average of 20.7 from 300 to 1000 K, which isn't counted as a result. The modes and the stiffness are kept as at 0 K, so a real crystal's coefficient usually rises further when hot.", "At 300 K the coefficient is the mean Grüneisen parameter, 1.70, times the heat capacity, 2.10 J/(K cm³), over three times the bulk modulus, 61.7 GPa by Reuss's bound, all at the volume that zero-point motion gives at 0 K. The first two multiply to the thermal pressure coefficient, by which the pressure rises at fixed volume: 3.57 MPa/K.", "The lowest third of the modes, at 130 cm⁻¹ on average and with 51% of their kinetic energy on Sr, have a Grüneisen parameter of 1.84, and add 10.2 × 10⁻⁶/K to the mean coefficient. For the middle third (313 cm⁻¹, 83% on O) those are 1.91 and 8.9, and for the highest (1088 cm⁻¹, 54% on O) 0.18 and 0.2.", "If the cell were held, the thermal pressure would grow by 3.75 along a, 3.27 along b and 3.41 along c, in MPa/K. The compliances that turn that into strain, at the volume of 0 K, are S₁₁ = 17.7, S₂₂ = 8.26, S₃₃ = 15.2, S₁₂ = −1.10, S₁₃ = −7.47 and S₂₃ = −3.91 per TPa.", "Zero-point motion changes the static crystal's volume by +1.05%, and warming to 300 K by a further +1.18%. That takes the bulk modulus from the static crystal's 63.9 GPa to 59.3. The heat capacity at 300 K is 16.5 J/(K·mol of atoms) at constant volume, and 17.0 at constant pressure."]}, "run_times": {"this_calculation": ["The learned potential PET-MAD, relaxation (20 atoms): 21 s on 4 vCPUs (Intel Xeon).", "The learned potential PET-MAD, relaxation, and quasi-harmonic phonons in supercells (20-atom unit cell): 6.9 min on 4 vCPUs (Intel Xeon).", "Together these used 29 vCPU-minutes."]}}